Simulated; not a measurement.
{"formula": "V6ZnGa2", "space_group": "P-1", "property": "magnetic moments under pressure", "method": {"name": "r²SCAN, from cells of slightly less and more volume with the shape and atoms relaxed, at 0 K", "program": "dft", "known_error": "In our tests of r²SCAN on three strongly magnetic metals, the net moment's fall with pressure was within 12% of the measured one in two of them, but three times too small in YFe₂, and in 29 crystals whose d ln m/d ln V was 1 or more, another meta-GGA found no magnetic order in half, and typically differed by a factor of two in the rest."}, "notes": ["r²SCAN can give V, Cr or Mn moments that are too large, or that the real metal lacks, and may then make it far too soft. In one test, on ten metals in which a third or more of the atoms were of those elements and had at least 1 μB, three bulk moduli were 24 to 43% below the measured ones, and the rest within 18%.", "The remaining notes are on the crystal's structure and ground state.", "r²SCAN can give a metal moments that are too large, or that the real one lacks, and can choose the wrong order."], "structure": {"cell": {"a": 2.594, "b": 6.685, "c": 7.42, "alpha": 102.56, "beta": 92.06, "gamma": 93.41}, "sites": [["V", "2i", 0.2512, 0.6547, 0.1059], ["V", "2i", 0.4008, 0.9975, 0.6728], ["V", "2i", 0.449, 0.3439, 0.2323], ["Zn", "1a", 0, 0, 0], ["Ga", "2i", 0.05, 0.3126, 0.5577]], "relaxed_in": "r²SCAN", "starting_structure": "a calculated one from the Alexandria database"}, "values": {"log_moment_slope_with_log_volume": 4.74, "hydrostatic_bulk_modulus_GPa": 117}, "ground_state": {"method": "r²SCAN", "program": "dft", "energy_above_hull_meV_per_atom": 118, "magnetic_order": "antiferromagnetic"}, "notes_on_the_results": {"notes": ["With 2% less and more volume (steps of 0.02 in ln V), and the shape and atoms relaxed, in the same magnetic order, the pressure changes by +2.46 and −2.23 GPa, which is a bulk modulus of 117 GPa. Each 1% of volume changes a by 0.43%, b by 0.33% and c by 0.29%, and the angles too.", "The integral of the spin density's size, which is 0.88 μB per atom, changes by −9.84% when squeezed and by +9.13% when stretched, so d ln m/d ln V is 4.74."]}, "run_times": {"this_property": ["r²SCAN relaxation in a fixed cell, 9 runs (18 atoms, 384 k-points, spin-polarised): from 97 s to 6.2 min (both of those: 2 steps) on 16 vCPUs (Intel Xeon), summing to 32 min."]}}